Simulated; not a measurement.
{"fragment": "O", "formula": "O", "covered_by": "(Cp)*, 3 in the cell, or 1.9 a nm²", "abbreviations": {"Cp": "cyclopentadienyl, C5H5"}, "face": "Ir(111)", "about": "Part of a network of reactions for the thermal atomic layer deposition of Ir on itself. The slab was cut from the crystal at rev-vdW-DF2's lattice (a = 3.859 Å), and is 11.1 Å thick, with its lowest 67% of atoms held. In rev-vdW-DF2's tests of this slab with Cl, CO and an adatom, a finer k-mesh than the energies' moved an energy of adsorption by up to 0.02 eV (1.0%), a wider cell (where the site was the same) by 0.05 eV (2.3%), and more held layers by 0.06 eV (2.9%), where the percentages are of those energies' mean size.", "method": "Plane-wave PAW DFT in our DFT code. rev-vdW-DF2 made the structures and vibrations, from starts that learned potentials proposed, and r²SCAN+rVV10, optB88-vdW and RPBE are single points on those structures. optB88-vdW is close kin to rev-vdW-DF2, so their agreement shows little. RPBE has no dispersion, so it binds large fragments too weakly, to the slab and to each other. A star marks what is adsorbed. Energies are electronic, with no zero-point energy unless they say so. PET-MAD ran with D3 dispersion. The slab is Ir150, with its lowest 100 atoms held, in a cell of 1.61 nm² by 27.5 Å, with a dipole correction. Its k-mesh is 2×2 shifted for structures and 3×3 shifted for energies, which are extrapolated from a Gaussian smearing of 0.2 eV. Each energy had a search for lower electronic states. rev-vdW-DF2's also tested for a magnet, and the other methods have spin only where it found one. In a bond or a structure the slab's atoms are marked (s) and the layer's (l), and z is from the slab's highest atom under the layer alone. Atoms count as bonded within 1.22 times the sum of their covalent radii plus 0.1 Å, and hollows of different stacking aren't told apart. Wavenumbers are with the slab held still, so by the reduced mass the stretch of a bond to one of its atoms is too low, by up to about half where that atom is much the lighter. The layer is held still too, so the stretch of a heavy atom's bond to one of its light atoms can be several times too low. The layer's copies are spectators, and whatever the equation names is added to them. Every structure has that same count, which stay whole on the slab but are arranged anew, and its energy is taken against the layer alone, as its own search arranged it, which needn't be the lowest way. What is added can squeeze the spectators into the rest of a small cell, which can cost more than on a wide face at this coverage. Only a metal atom that is added, bare or in a complex, may bond to spectators, and not if one of its ligands is their like. Any other bond to one counts as another species, and so as another step. Whether such a layer would form, or last at a process's temperature, isn't tested here.", "the_layer_alone_in_rev-vdW-DF2": {"copies_by_their_bonds": {"C to 1 Ir (×5)": 3}}, "known_errors": ["Against 9 binding energies of H, O and small molecules on Ru, Rh and Ir, derived from measurements, the mean absolute error was 0.33 eV (29% of the mean size) in rev-vdW-DF2, 0.49 (43%) in r²SCAN+rVV10, 0.33 (29%) in optB88-vdW and 0.29 (25%) in RPBE. In rev-vdW-DF2, all of them were too strong. RPBE's error is mostly that of NH₃ and two alkanes, which it binds too weakly or not at all. In rev-vdW-DF2, 7 differences between them of over 0.2 eV (0.61 on average) were 25% off, and 100% had the right sign. So rev-vdW-DF2 missed our pass mark (0.2 eV and 25%, with differences under 50% off and 85% right in sign). Trends between faces are barely tested. No measured case had a halogen, a precursor or a large ligand, or was on Mo or a compound.", "That check is of clean faces. Among spectators only two values were checked, water's binding among O on Ru and CO's barrier to burning among O on Rh (with 0.44 of a layer, against the measured 0.5), and the mean absolute error was 0.18 eV (20% of the mean size) in rev-vdW-DF2, 0.33 (37%) in r²SCAN+rVV10, 0.18 (21%) in optB88-vdW and 0.27 (30%) in RPBE. These are too few for a pass.", "A lower arrangement may exist. A fragment that is no step's reactant has seldom had such a start.", "Of 161 random states and tops on covered faces, a search twice as long from another seed found one lower by over 0.1 eV for 29 (18%), by 1.12 eV at most, and only a higher one for 25. It found one for 1 of the 2 that had none.", "In 14 random cases with no spin in the narrower cells, VASP's r²SCAN+rVV10 gave the saddles' heights over their two ends within 0.008 eV of this program's on average (1.0% of their mean size), and 0.04 eV at worst."], "search": "The learned potential PET-MAD relaxed 73 starts, and then 32 changes to the lowest. Some were set aside, as a spectator broke up (7 starts); it bonded to a spectator (2 starts). Another learned potential relaxed the lowest again. DFT relaxed 4 of the proposed structures.", "reaction": "H2O(g) → O* + H2(g)", "its_energy_eV": {"covered": {"rev-vdW-DF2": 0.44, "r²SCAN+rVV10": 0.41, "optB88-vdW": 0.4, "RPBE": 0.93, "range": "0.53 eV, 97% of their mean size (0.04 eV without RPBE)", "signs": "agree"}, "clean": {"rev-vdW-DF2": 0.44, "r²SCAN+rVV10": 0.42, "optB88-vdW": 0.4, "RPBE": 0.85}}, "rise_from_the_clean_face_eV": {"rev-vdW-DF2": 0.0, "r²SCAN+rVV10": -0.01, "optB88-vdW": 0.0, "RPBE": 0.08, "range": "0.09 eV, of values near zero (0.01 eV without RPBE)", "signs": "too near zero to tell"}, "in_rev-vdW-DF2": {"bonded": "O to 3 Ir", "bonded_on_the_clean_face": "O to 3 Ir", "bonds_to_the_slab_Å": {"O1–Ir(s)": [2.05, 2.08, 2.09]}, "bader_charge_e": -0.82, "work_function_eV": {"the_layer_alone": 4.04, "with_it": 4.09}, "wavenumbers_cm-1": "329 359 483", "to_the_nearest_spectators_Å": ["O1–H(l) 2.35", "O1–H(l) 2.36", "O1–H(l) 4.05"], "structure_Å": "O1 0.00 0.00 1.17; Ir(s) -0.02 -1.58 -0.17; Ir(s) -1.37 0.80 -0.13; Ir(s) 1.41 0.77 -0.17; H(l) 1.35 -1.48 2.39; H(l) 0.63 1.92 2.40; H(l) -3.76 0.62 2.54"}, "notes": ["Some of the clean face's values are from a cell of another width."], "run_times": ["a search for a fragment's layers with the learned potential PET-MAD (230 atoms): 4,885 s on 16 vCPUs (AMD EPYC).", "anneals by molecular dynamics, and relaxations with a learned potential, and not DFT (180 atoms): 146 s on one shared H100.", "relaxations with a learned potential, and not DFT, 2 runs (180 to 181 atoms): 1 s each on one shared H100.", "rev-vdW-DF2 relaxation of a slab in our DFT code, 9 runs (180 to 181 atoms): 180 to 587 s each on 16 vCPUs (AMD EPYC, Intel Xeon).", "a run of our DFT code that needed more memory, 3 runs (180 to 181 atoms): 274 to 474 s each on 16 vCPUs (AMD EPYC, Intel Xeon).", "rev-vdW-DF2 single point on a slab in our DFT code, with a search for lower electronic states, 3 runs (180 to 181 atoms): 884 to 1,146 s each on 32 vCPUs (AMD EPYC, Intel Xeon).", "a search for a fragment's poses with the learned potential PET-MAD (151 atoms): 61 s on 16 vCPUs (AMD EPYC).", "a search for a fragment's poses among spectators with the learned potential PET-MAD (181 atoms): 553 s on 16 vCPUs (Intel Xeon).", "r²SCAN+rVV10 single point on a slab in our DFT code, with a search for lower electronic states, 2 runs (180 to 181 atoms): 721 to 1,218 s each on 16 vCPUs (AMD EPYC, Intel Xeon).", "optB88-vdW single point on a slab in our DFT code, with a search for lower electronic states, 2 runs (180 to 181 atoms): 213 to 444 s each on 16 vCPUs (AMD EPYC, Intel Xeon).", "RPBE single point on a slab in our DFT code, with a search for lower electronic states, 2 runs (180 to 181 atoms): 213 to 559 s each on 16 vCPUs (AMD EPYC, Intel Xeon).", "rev-vdW-DF2 single point on a slab in our DFT code, with a search for lower electronic states (180 atoms): 213 s on 16 vCPUs (Intel Xeon).", "rev-vdW-DF2 force constants of an adsorbate by finite differences in our DFT code (181 atoms): 367 s on 16 vCPUs (AMD EPYC)."]}